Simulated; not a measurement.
{"formula": "Li2ZnGeO4", "space_group": "Pmn2_1", "property": "piezoelectric response", "method": {"name": "r²SCAN, from the Berry phases and stresses of strained cells, the Born charges and the vibrations at Γ, at 0 K", "program": "dft", "known_error": "In our tests of r²SCAN on three crystals like wurtzite, d₃₃ was 2 to 20% from the measured one, and a soft crystal's coefficients, or those whose electrons' and atoms' parts largely cancel, can be much further off."}, "notes": ["The coefficients are the independent ones of one domain, in Voigt's notation, with x along a and y in the plane of a and b. e is for a held strain, and d for a free crystal. Both change sign in the inverted crystal.", "The remaining notes are on the crystal's structure and ground state.", "The gap in r²SCAN is typically 20 to 30% too narrow, by our tests."], "values": {"largest_longitudinal_e_C_per_m2": 0.91, "largest_longitudinal_d_pC_per_N": 8.3, "largest_shear_d_pC_per_N": 11.9, "size_of_hydrostatic_d_pC_per_N": 0.3, "largest_longitudinal_g_mV_m_per_N": 112, "largest_thickness_coupling_k2_percent": 7.5, "largest_shear_thickness_coupling_k2_percent": 10.3, "largest_clamped_film_e31f_C_per_m2": 0.79, "largest_harvesting_figure_GPa": 9.2, "e_C_per_m2": {"e15": 0.34, "e24": 0.3, "e31": 0.45, "e32": 0.49, "e33": -0.91}, "d_pC_per_N": {"d15": 7.9, "d24": 7.3, "d31": 2.8, "d32": 5.1, "d33": -8.3}, "elastic_constants_GPa": {"C11": 211, "C12": 68.6, "C13": 59.9, "C22": 142, "C23": 51.9, "C33": 163, "C44": 40.9, "C55": 42.7, "C66": 40.4}}, "structure": {"cell": {"a": 6.229, "b": 5.466, "c": 5.024}, "sites": [["Li", "4b", 0.2491, 0.1663, 0], ["Zn", "2a", 0, 0.3329, 0.4984], ["Ge", "2a", 0, 0.6701, 0.9941], ["O", "2a", 0, 0.3643, 0.1062], ["O", "2a", 0, 0.6699, 0.6437], ["O", "4b", 0.2307, 0.8248, 0.1091]], "relaxed_in": "r²SCAN", "starting_structure": "a calculated one from the Materials Cloud three-dimensional crystals database, as copied in the data set Massive Atomic Diversity"}, "ground_state": {"method": "r²SCAN", "program": "dft", "energy_above_hull_meV_per_atom": 0, "magnetic_order": "none"}, "notes_on_the_results": {"notes": ["The longitudinal e is largest in size along c, at −0.91 C/m². Of that, +0.40 comes from the electrons with the atoms held, and −1.31 from the atoms' shifts, to which the vibration at 440 cm⁻¹ (61% O and 34% Li, by kinetic energy) gives −0.67.", "A plate's most nearly longitudinal thickness vibration has a coupling k² of up to 7.5%, with the plate's normal along c. Along it, the static permittivity with the cell held is 7.1, and the stiffness against stretching is 163 GPa. A shear thickness vibration's k² is up to 10.3%, with the normal along (x, y, z) = (0.00, 0.57, 0.82). Its motion is along (x, y, z) = (0.00, 0.87, −0.48), with an e of 0.57 C/m² in size and a stiffness at zero field of 48.5 GPa. The static permittivity along that normal is 6.6.", "In a film that its substrate holds in the plane, the transverse coefficient e₃₁,f, which is the charge on its faces for a stretch in the plane, is up to 0.79 C/m² in size, with the film's normal along c. With that normal, e₃₁,f is +0.79 C/m² for a stretch along (x, y, z) = (1.00, 0.00, 0.00), against +0.78 for one across that. Of the +0.79, −0.33 comes from the electrons with the atoms held, and +1.12 from the atoms' shifts. The harvesting figure e₃₁,f²/ε is up to 9.2 GPa, with the normal along c, where the film's relative permittivity is 7.6.", "In size, the largest longitudinal d is 8.3 pC/N, along c. The largest voltage coefficient g of a plate with electrodes on its faces, which is d over the free crystal's permittivity, both along its normal, is 112 mV m/N, along c. The largest shear coefficient of any cut is 11.9 pC/N in size, with the field along (x, y, z) = (0.00, 0.52, 0.85), and the shear in a plane that contains the field. The hydrostatic coefficient, which is the polarisation that an equal pressure on all sides gives, is 0.3 pC/N in size. For a field along the polar axis, in whichever sense gives the larger result, the least of the three principal strain coefficients is −5.1 pC/N."]}, "run_times": {"this_property": ["r²SCAN DFPT Γ-point phonons, permittivity and Born charges with their ground state (16 atoms, 54 k-points, further k-points of its own for the field's response): 29 s on 16 vCPUs (AMD EPYC).", "r²SCAN single point with Berry-phase polarisation, 7 runs (16 atoms, 100 k-points): 15 to 18 s each on 4 vCPUs (AMD EPYC), summing to 1.9 min.", "Together these used 15 vCPU-minutes."]}}